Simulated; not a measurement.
{"formula": "Y3RhPt2InGe2", "space_group": "Amm2", "property": "plasma frequency and Fermi velocity", "method": {"name": "r²SCAN", "program": "The DFT code and BoltzTraP2 26.3.1", "known_error": "In our tests on 28 metals, its plasma frequencies missed the measured ones by 13% in the median and were mostly too high, most of all in the magnets Fe and FeSn, at 1.7 and 2.6 times the measured."}, "notes": ["BoltzTraP2 interpolated the bands from 205 irreducible k-points. The sums over the Fermi surface are at 300 K, without spin–orbit coupling. The plasma frequency is Drude's, unscreened. All electrons are taken to have one mean free path λ, which isn't calculated. Correlations that make electrons heavier are left out."], "structure": {"cell": {"a": 3.749, "b": 12.821, "c": 7.468}, "sites": [["Y", "2a", 0, 0, 0], ["Y", "4d", 0, 0.2069, 0.3966], ["Rh", "2a", 0, 0, 0.623], ["Pt", "4e", 0.5, 0.1686, 0.0976], ["In", "2b", 0.5, 0, 0.3469], ["Ge", "4e", 0.5, 0.1275, 0.7233]], "relaxed_in": "r²SCAN", "starting_structure": "a calculated one from the Open Quantum Materials Database"}, "values": {"plasma_frequency_eV": 3.68, "rms_fermi_velocity_1e5_m_per_s": 4.97, "resistivity_times_mean_free_path_1e-16_ohm_m2": 18.8, "lowest_plasma_frequency_eV": 2.3, "highest_plasma_frequency_eV": 4.89, "resistivity_times_mean_free_path_along_best_axis_1e-16_ohm_m2": 10.6, "resistivity_times_mean_free_path_along_worst_axis_1e-16_ohm_m2": 48.6}, "ground_state": {"method": "r²SCAN", "program": "dft", "energy_above_hull_meV_per_atom": 51, "magnetic_order": "none"}, "notes_on_the_results": {"notes": ["The plasma frequency is 4.89 eV along a, 3.36 along c and 2.30 along b, with a root mean square of 3.68. On their own k-mesh, these sums have 0.42 states per eV and atom at the Fermi level.", "The resistivity times λ is 10.6 × 10⁻¹⁶ Ω m² along a, 22.2 along c and 48.6 along b, with a harmonic mean of 18.8."]}, "run_times": {"this_property": ["r²SCAN single point with band energies (9 atoms, 256 k-points, bands at 80 k-points): 30 s on 4 vCPUs (AMD EPYC).", "r²SCAN single point with band energies, 2 runs (9 atoms, 256 k-points): 13 s (bands at 205 k-points) and 20 s (bands at 320 k-points) on 16 vCPUs (AMD EPYC).", "BoltzTraP2, band interpolation and Boltzmann transport, 2 runs (9 atoms, 6 bands): 4 s (80 irreducible k-points) and 4 s (205 irreducible k-points) on 4 vCPUs (AMD EPYC).", "Together these used 11 vCPU-minutes."]}}